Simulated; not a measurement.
{"formula": "LiGaTe2", "space_group": "I-42d", "property": "relaxed structure and ground state", "method": {"name": "r²SCAN", "program": "ABINIT 10.8.3", "in_general": "The crystal is relaxed with density functional theory in ABINIT, a plane-wave PAW code, using r²SCAN, a meta-GGA functional, with spin. DFT starts from a learned potential's guess (PET-MAD or PET-OMat) where that lies near the starting structure, and from the starting structure too where the guess goes far. A few collinear magnetic orders are tried wherever a moment survives, and the relaxation keeps the starting symmetry unless such an order lowers it. All this is at 0 K, for perfectly ordered crystals, without zero-point energy, spin–orbit coupling, a Hubbard U or long-range dispersion forces. ABINIT's PAW files are the JTH set, which was made with PBE.", "caveats": ["Spin–orbit coupling, which is left out, may narrow this gap. In our tests on 257 tellurides, pooled over methods from PBE and r²SCAN to hybrids and G₀W₀, it took 0.2 eV off the gap in the median, and up to 0.6."]}, "values": {"volume_Å3_per_atom": 30.11, "density_g_per_cm3": 4.58, "formation_energy_eV_per_atom": -0.746, "band_gap_eV": 2.06, "least_direct_gap_eV": 2.17, "magnetic_order": "none"}, "structure": {"cell": {"a": 6.375, "c": 11.852}, "sites": [["Li", "4a", 0, 0, 0], ["Ga", "4b", 0, 0, 0.5], ["Te", "8d", 0.2673, 0.25, 0.125]], "relaxed_in": "r²SCAN", "starting_structure": "a calculated one from the Materials Project", "before_relaxation": {"space_group": "I-42d", "cell": {"a": 6.357, "c": 11.859}, "sites": [["Li", "4a", 0, 0, 0], ["Ga", "4b", 0, 0, 0.5], ["Te", "8d", 0.2661, 0.25, 0.125]]}}, "notes_on_the_results": {"notes": ["Relaxed LiGaTe₂: space group I-42d, 8 atoms in the primitive cell, 30.11 Å³ per atom, 4.58 g/cm³", "Neighbours: Li has 4 Te at 2.76 Å [LiTe₄ tetrahedron, angles 107 to 115°]. Ga has 4 Te at 2.63 Å [GaTe₄ tetrahedron]. Te has 2 Ga at 2.63 Å and 2 Li at 2.76 Å.", "Formation energy: −0.746 eV per atom, from bcc Li (space group Im-3m), α-Ga (space group Cmce) and trigonal Te (space group P3_121).", "Magnetism: no moments survive from a start with parallel spins.", "Band gap (r²SCAN): 2.06 eV, indirect, from Γ to a point near k = (0, 0, 0.93). The least direct gap is 2.17 eV, at Γ. Spin–orbit coupling, which is left out, may narrow this gap. In our tests on 257 tellurides, pooled over methods from PBE and r²SCAN to hybrids and G₀W₀, it took 0.2 eV off the gap in the median, and up to 0.6. Here k is in the reciprocal axes of the conventional cell."]}, "run_times": {"this_calculation": ["ABINIT, r²SCAN single point, 2 runs (8 atoms): 85 s (5×5×5 k-mesh) and 33 min (3×3×3 k-mesh, spin-polarised, light settings) on 16 vCPUs.", "The learned potential PET-OMat, finite-difference Hessian to precondition DFT's relaxation (8 atoms): 14 s on 4 vCPUs (Intel Xeon).", "ABINIT, r²SCAN relaxation (8 atoms, 3×3×3 k-mesh, 3 steps): 3.3 min on 16 vCPUs (AMD EPYC).", "ABINIT, r²SCAN single point with band energies (8 atoms, 36 k-points, bands at 81 k-points): 2.5 min on 16 vCPUs (Intel Xeon).", "Together these used 11 vCPU-hours."]}}